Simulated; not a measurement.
{"material": "Ti(0001) on AlN(11−20) (wurtzite structure)", "family": "metal films on ceramics with which they would react", "design": {"metal": "Ti(0001)", "substrate": "AlN(11-20)"}, "interface": "Ti(0001) on AlN(11−20) (wurtzite structure)", "metal_structure": "hcp", "model": "A clean film on a clean face, at 0 K. It is strained to a common cell with at least six of its atoms to a layer, and never to a smaller one or a multiple of that, even where the two lattices match, so it usually meets the face at many different sites. The work of adhesion is the work to part them, or twice the metal's surface energy if that is less. The contact angle follows from it by the Young–Dupré equation.", "method": "r²SCAN+rVV10 with PAW at 450 eV, in the DFT code. The learned potential PET-MAD searched for the face's reconstruction and the film's placing, and DFT relaxed the lowest that it found, with the ceramic's lower half held and the film's outer layers rigid. There is no dipole correction. Each material's crystal and surface energy, and an insulator's band edges, were calculated once beforehand, and aren't among this design's timed runs.", "check_against_measurements": {"summary": "This method failed its check. On 45 pairs that would react, changes in the work of adhesion were 1.3 J/m² from those of liquid drops, mostly read at second hand, where 0.45 was allowed and predicting none gives 0.94. Under half of the large changes had the right sign. The drops' works were divided by 0.78, for temperature. A real drop lies on the products of its reaction, while this film lies on the unreacted crystal. The angle was not scored, and the height and any barrier are unchecked.", "properties": {}}, "known_limit": "The work to part is the strained film's, while the metal's surface energy is the unstrained one. The contact angle, the cap on the work of adhesion and any interface energy therefore mix the two, and may be biased where the strain changes the film's area by over 5%, as it does in this cell. The size of that bias wasn't calculated.", "caution": "Some of these results are doubtful; see the notes after them.", "work_of_adhesion_J_per_m2": 2.93, "work_to_part_J_per_m2": 2.93, "work_to_part_before_sides_relax_J_per_m2": 4.3, "work_to_part_by_PET_MAD_J_per_m2": 2.65, "given_back_as_sides_relax_J_per_m2": {"film": 0.67, "ceramic": 0.7}, "contact_angle_degrees": 77, "metal_surface_energy_J_per_m2": 2.4, "ceramic_surface_energy_mean_of_both_faces_J_per_m2": 2.71, "first_layer_above_highest_ceramic_atom_angstrom": 1.84, "first_layer_to_nearest_ceramic_atom": {"Ti–Al": {"least_angstrom": 2.56, "mean_angstrom": 2.74, "film_atoms": 10, "film_atoms_near_the_least": 9, "near_means_within_angstrom": 0.35}, "Ti–N": {"least_angstrom": 1.95, "mean_angstrom": 2.42, "film_atoms": 10, "film_atoms_near_the_least": 6, "near_means_within_angstrom": 0.35}}, "in_the_top_angstrom_of_a_cell_of_the_bare_face": "2 N and 2 Al", "area_angstrom2": 80.2, "film_principal_strains": [0.0597, 0.019], "angle_as_laid_between_film_shortest_in_plane_bond_and_face_shortest_repeat_degrees": 0.0, "k_mesh": [5, 2, 1], "electron_barrier_with_HSE06_edges_eV": 2.48, "ceramic_HSE06_gap_on_its_mesh_eV": 5.63, "barrier_range_over_the_middle_atoms_eV": 0.22, "barrier_definition": "The bulk's HSE06 conduction edge, lined up on the electrostatic potential at the slab's middle atoms, less the slab's r²SCAN+rVV10 Fermi level. The range is the span of those atoms' line-ups. That span is between single sites of a thin, relaxed slab, and isn't the mean's error. In 173 test designs the innermost atoms alone moved the mean by at most about 0.25 eV.", "bulk_HSE06_and_r2SCAN_edges_seconds_on_16_CPUs": 20, "structure_relaxed_by_PET_MAD": {"cell_angstrom": [[-5.374, 0.0, 0.0], [0.0, -14.918, 0.0], [0.0, 0.0, 27.608]], "elements": ["Al", "Al", "Al", "Al", "Al", "Al", "N", "N", "N", "N", "N", "N", "Al", "Al", "Al", "N", "N", "N", "Al", "Al", "Al", "N", "N", "N", "Al", "Al", "Al", "N", "N", "N", "Al", "Al", "Al", "N", "N", "N", "Al", "Al", "Al", "Al", "Al", "Al", "N", "N", "N", "N", "N", "N", "Al", "Al", "Al", "Al", "Al", "Al", "N", "N", "N", "N", "N", "N", "Al", "Al", "Al", "N", "N", "N", "Al", "Al", "Al", "N", "N", "N", "Ti", "Ti", "Ti", "Ti", "Ti", "Ti", "Ti", "Ti", "Ti", "Ti", "Ti", "Ti", "Ti", "Ti", "Ti", "Ti", "Ti", "Ti", "Ti", "Ti", "Ti", "Ti", "Ti", "Ti", "Ti", "Ti", "Ti", "Ti", "Ti", "Ti", "Ti", "Ti", "Ti", "Ti", "Ti", "Ti", "Ti", "Ti", "Ti", "Ti"], "positions_angstrom": [[-0.736, -10.03, 5.665], [-0.736, -5.057, 5.665], [-0.736, -0.084, 5.665], [-4.64, -7.544, 5.665], [-4.64, -2.571, 5.665], [-4.64, -12.517, 5.665], [-0.895, -6.821, 5.5], [-0.895, -1.849, 5.5], [-0.895, -11.794, 5.5], [-4.481, -9.308, 5.5], [-4.481, -4.335, 5.5], [-4.481, -14.28, 5.5], [-3.575, -9.928, 6.987], [-3.575, -4.956, 6.987], [-3.575, -14.901, 6.987], [-3.582, -6.853, 7.018], [-3.582, -1.881, 7.018], [-3.582, -11.826, 7.018], [-1.8, -7.442, 6.987], [-1.8, -2.469, 6.987], [-1.8, -12.414, 6.987], [-1.794, -9.339, 7.019], [-1.794, -4.367, 7.019], [-1.794, -14.312, 7.019], [-0.896, -9.942, 8.59], [-0.896, -4.969, 8.59], [-0.896, -14.914, 8.59], [-0.896, -6.867, 8.59], [-0.896, -1.894, 8.59], [-0.896, -11.84, 8.59], [-4.479, -7.456, 8.59], [-4.479, -2.483, 8.59], [-4.479, -12.428, 8.59], [-4.479, -9.353, 8.59], [-4.479, -4.38, 8.59], [-4.479, -14.326, 8.59], [-3.584, -9.959, 10.107], [-3.562, -4.974, 10.107], [-3.59, -14.918, 10.117], [-1.779, -7.458, 10.12], [-1.78, -2.474, 10.151], [-1.798, -12.438, 10.128], [-3.556, -6.865, 10.106], [-3.577, -1.893, 10.145], [-3.593, -11.85, 10.188], [-1.8, -9.36, 10.159], [-1.774, -4.374, 10.172], [-1.796, -14.331, 10.173], [-0.93, -9.947, 11.708], [-0.865, -4.959, 11.709], [-0.915, -14.918, 11.729], [-4.437, -7.462, 11.628], [-4.449, -2.507, 11.689], [-4.492, -12.42, 11.753], [-0.828, -6.853, 11.658], [-0.863, -1.889, 11.74], [-0.913, -11.837, 11.722], [-4.518, -9.361, 11.644], [-4.449, -4.395, 11.689], [-4.505, -14.305, 11.681], [-3.66, -9.856, 13.186], [-3.507, -5.02, 13.174], [-3.607, -0.071, 13.144], [-3.418, -6.899, 13.078], [-3.479, -1.915, 13.186], [-3.638, -11.817, 13.428], [-1.622, -7.418, 13.228], [-1.69, -2.438, 13.365], [-1.83, -12.415, 13.233], [-1.823, -9.351, 13.304], [-1.722, -4.355, 13.362], [-1.849, -14.321, 13.347], [-0.398, -4.411, 14.917], [-4.276, -2.028, 14.987], [-0.849, -6.729, 15.899], [-2.996, -4.642, 15.749], [-0.632, -9.232, 15.002], [-3.717, -7.402, 14.944], [0.219, -11.808, 15.051], [-2.741, -10.802, 15.412], [-0.531, -14.643, 14.974], [-3.088, -13.613, 15.322], [-1.23, -4.667, 17.651], [-4.116, -3.148, 17.594], [-1.708, -8.208, 17.582], [-3.997, -6.398, 17.608], [-1.243, -10.921, 17.571], [-4.329, -9.239, 17.402], [-1.379, -13.78, 17.485], [-4.06, -12.34, 17.505], [-1.478, -1.908, 16.77], [-4.073, -15.309, 17.404], [-0.454, -3.386, 19.795], [-3.141, -1.894, 19.795], [-0.454, -6.37, 19.795], [-3.141, -4.878, 19.795], [-0.454, -9.353, 19.795], [-3.141, -7.861, 19.795], [-0.454, -12.337, 19.795], [-3.141, -10.845, 19.795], [-0.454, -15.32, 19.795], [-3.141, -13.828, 19.795], [-1.349, -4.878, 22.108], [-4.036, -3.386, 22.108], [-1.349, -7.861, 22.108], [-4.036, -6.37, 22.108], [-1.349, -10.845, 22.108], [-4.036, -9.353, 22.108], [-1.349, -13.828, 22.108], [-4.036, -12.337, 22.108], [-1.349, -1.894, 22.108], [-4.036, -15.32, 22.108]]}, "structure_relaxed_by_DFT": {"cell_angstrom": [[-5.374, 0.0, 0.0], [0.0, -14.918, 0.0], [0.0, 0.0, 27.608]], "elements": ["Al", "Al", "Al", "Al", "Al", "Al", "N", "N", "N", "N", "N", "N", "Al", "Al", "Al", "N", "N", "N", "Al", "Al", "Al", "N", "N", "N", "Al", "Al", "Al", "N", "N", "N", "Al", "Al", "Al", "N", "N", "N", "Al", "Al", "Al", "Al", "Al", "Al", "N", "N", "N", "N", "N", "N", "Al", "Al", "Al", "Al", "Al", "Al", "N", "N", "N", "N", "N", "N", "Al", "Al", "Al", "N", "N", "N", "Al", "Al", "Al", "N", "N", "N", "Ti", "Ti", "Ti", "Ti", "Ti", "Ti", "Ti", "Ti", "Ti", "Ti", "Ti", "Ti", "Ti", "Ti", "Ti", "Ti", "Ti", "Ti", "Ti", "Ti", "Ti", "Ti", "Ti", "Ti", "Ti", "Ti", "Ti", "Ti", "Ti", "Ti", "Ti", "Ti", "Ti", "Ti", "Ti", "Ti", "Ti", "Ti", "Ti", "Ti"], "positions_angstrom": [[-0.736, -10.03, 5.665], [-0.736, -5.057, 5.665], [-0.736, -0.084, 5.665], [-4.64, -7.544, 5.665], [-4.64, -2.571, 5.665], [-4.64, -12.517, 5.665], [-0.895, -6.821, 5.5], [-0.895, -1.849, 5.5], [-0.895, -11.794, 5.5], [-4.481, -9.308, 5.5], [-4.481, -4.335, 5.5], [-4.481, -14.28, 5.5], [-3.575, -9.928, 6.987], [-3.575, -4.956, 6.987], [-3.575, -14.901, 6.987], [-3.582, -6.853, 7.018], [-3.582, -1.881, 7.018], [-3.582, -11.826, 7.018], [-1.8, -7.442, 6.987], [-1.8, -2.469, 6.987], [-1.8, -12.414, 6.987], [-1.794, -9.339, 7.019], [-1.794, -4.367, 7.019], [-1.794, -14.312, 7.019], [-0.896, -9.942, 8.59], [-0.896, -4.969, 8.59], [-0.896, -14.914, 8.59], [-0.896, -6.867, 8.59], [-0.896, -1.894, 8.59], [-0.896, -11.84, 8.59], [-4.479, -7.456, 8.59], [-4.479, -2.483, 8.59], [-4.479, -12.428, 8.59], [-4.479, -9.353, 8.59], [-4.479, -4.38, 8.59], [-4.479, -14.326, 8.59], [-3.576, -9.959, 10.123], [-3.565, -4.978, 10.112], [-3.598, -14.906, 10.125], [-1.776, -7.462, 10.127], [-1.793, -2.467, 10.152], [-1.787, -12.433, 10.15], [-3.553, -6.868, 10.102], [-3.585, -1.885, 10.128], [-3.586, -11.85, 10.184], [-1.79, -9.361, 10.14], [-1.785, -4.366, 10.145], [-1.803, -14.329, 10.156], [-0.898, -9.952, 11.696], [-0.871, -4.956, 11.685], [-0.934, -14.91, 11.733], [-4.438, -7.455, 11.647], [-4.48, -2.506, 11.665], [-4.463, -12.406, 11.807], [-0.824, -6.836, 11.625], [-0.884, -1.881, 11.713], [-0.891, -11.844, 11.717], [-4.49, -9.353, 11.652], [-4.464, -4.384, 11.656], [-4.522, -14.299, 11.656], [-3.617, -9.841, 13.214], [-3.546, -4.972, 13.181], [-3.666, -0.086, 13.129], [-3.437, -6.858, 13.091], [-3.523, -1.936, 13.152], [-3.567, -11.769, 13.421], [-1.606, -7.368, 13.219], [-1.716, -2.44, 13.349], [-1.756, -12.409, 13.29], [-1.788, -9.297, 13.212], [-1.737, -4.353, 13.279], [-1.889, -14.347, 13.33], [-0.503, -4.455, 14.877], [-4.291, -2.105, 14.954], [-0.847, -6.77, 15.824], [-3.101, -4.607, 15.79], [-0.886, -9.306, 14.988], [-3.705, -7.434, 14.938], [-0.22, -12.089, 15.53], [-2.912, -11.097, 15.439], [-0.626, -14.772, 14.997], [-3.23, -13.713, 15.3], [-1.378, -4.757, 17.638], [-4.316, -3.153, 17.574], [-1.783, -8.093, 17.602], [-4.148, -6.404, 17.588], [-1.378, -10.826, 17.616], [-4.396, -9.257, 17.357], [-1.597, -13.754, 17.455], [-4.13, -12.4, 17.6], [-1.745, -2.022, 16.818], [-4.21, -15.279, 17.376], [-0.56, -3.372, 19.773], [-3.247, -1.88, 19.773], [-0.56, -6.356, 19.773], [-3.247, -4.864, 19.773], [-0.56, -9.339, 19.773], [-3.247, -7.847, 19.773], [-0.56, -12.323, 19.773], [-3.247, -10.831, 19.773], [-0.56, -15.306, 19.773], [-3.247, -13.815, 19.773], [-1.456, -4.864, 22.086], [-4.143, -3.372, 22.086], [-1.456, -7.847, 22.086], [-4.143, -6.356, 22.086], [-1.456, -10.831, 22.086], [-4.143, -9.339, 22.086], [-1.456, -13.815, 22.086], [-4.143, -12.323, 22.086], [-1.456, -1.88, 22.086], [-4.143, -15.306, 22.086]]}, "notes_on_the_results": {"warnings": ["The first layer's atoms have moved sideways against one another by 0.6 Å in rms, so that layer has turned or rearranged under the rest of the film, and the results are for that structure. In PET-MAD this placing takes 2.65 J/m² to part, against a median of 2.64 for all 16.", "By PET-MAD's energies of known phases, these two would react, by 0.48 eV an atom. This is their contact before any new phase has grown."]}, "run_times": ["search of a film's placings with PET-MAD (112 atoms): 88 s on 16 vCPUs (AMD EPYC).", "r²SCAN+rVV10 relaxation of a slab, 5 runs (40 to 112 atoms): 42 to 788 s each on 16 vCPUs (AMD EPYC, Intel Xeon).", "r²SCAN+rVV10 levels of a slab (112 atoms): 87 s on 16 vCPUs (Intel Xeon)."]}